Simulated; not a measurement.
{"formula": "ZrTiCN", "space_group": "R3m", "property": "orbital make-up of the electronic states", "method": {"name": "r²SCAN, with Löwdin's projections of the states", "program": "our DFT code", "known_error": "In our tests on 61 crystals, our DFT code and VASP agreed within 0.05 eV on a centre and 1 point on a share nine times in ten, but another choice of orbitals often changes a share by 10 to 60% of itself, and typically moves a centre by 0.1 eV, or by 0.3 for an early metal's d and 0.7 for a metal's p."}, "notes": ["Our DFT code projects the states on free atoms' orbitals, made orthogonal by Löwdin's method, and our own script averages over energy, so counts and shares are approximate.", "A shell's centre is the mean energy of the middle 80% of its filled states, over all its element's atoms, and its marks are the means around their 10% and 90% points. Its count includes its share of the bonds, so a formally empty shell has one too.", "What a shell has below the lowest energy that is counted, as in the 2s bands of N, O and F, is left out, so its count can be short.", "Energies are from the Fermi level, and states are counted down to −12 eV. A shell may have gaps between its marks, so its centre is a mean and needn't be a level. Weight in a distant band can pull a mark far out, and the centre too.", "Densities of states are of both spins, and are converged to about 5%, except beside narrow peaks and in dips. Those at the Fermi level are averaged over about 0.1 eV, so beside a steep edge they take in its tail.", "The rest of the states lies in shells that aren't named, such as most elements' outer s, or in no orbital, as between the atoms. Most metals' empty p shells aren't projected on, so their neighbours' counts and shares take in part of that weight."], "structure": {"cell": {"a": 3.168, "c": 15.477}, "sites": [["Zr", "3a", 0, 0, 0], ["Ti", "3a", 0, 0, 0.4983], ["C", "3a", 0, 0, 0.7551], ["N", "3a", 0, 0, 0.2451]], "relaxed_in": "r²SCAN", "starting_structure": "a calculated one from the Materials Project"}, "values": {"filled_shells": {"Zr 4d": {"electrons_per_atom": 2.6, "centre_eV": -4.16, "lower_mark_eV": -8.3, "upper_mark_eV": -1.4}, "Ti 3d": {"electrons_per_atom": 2.5, "centre_eV": -3.61, "lower_mark_eV": -7.1, "upper_mark_eV": -0.8}, "C 2p": {"electrons_per_atom": 3.4, "centre_eV": -3.47, "lower_mark_eV": -5.4, "upper_mark_eV": -2.0}, "N 2p": {"electrons_per_atom": 4.2, "centre_eV": -4.84, "lower_mark_eV": -6.2, "upper_mark_eV": -2.7}}, "states_at_the_fermi_level_per_eV_per_atom": 0.3, "mean_states_per_eV_per_atom_in_ranges_from_the_fermi_level": {"−1.5 to 0 eV": 0.17, "−0.3 to 0 eV": 0.27, "0 to 0.3 eV": 0.32, "0 to 1.5 eV": 0.41}, "shares_at_the_fermi_level_percent": {"Ti 3d": 51, "Zr 4d": 28, "N 2p": 10, "C 2p": 9, "the rest": 3}, "states_at_the_fermi_level_per_eV_per_atom_of_its_element": {"Zr 4d": 0.33, "Ti 3d": 0.61, "C 2p": 0.11, "N 2p": 0.12}}, "ground_state": {"method": "r²SCAN", "program": "our DFT code", "energy_above_hull_meV_per_atom": 69, "magnetic_order": "none"}, "notes_on_the_results": {"notes": ["Within 1.5 eV of the Fermi level the density of states, per eV and atom and averaged over about 0.1 eV, is highest (0.59) at the upper end of that range. Within 1.5 eV of the Fermi level it is lowest (0.10) at the lower end of that range."]}, "run_times": {"this_property": ["Our DFT code, r²SCAN single point with density of states (4 atoms, 13×13×13 k-mesh, 24×24×24 k-mesh for the density of states): 14 s on 16 vCPUs (AMD EPYC)."]}}